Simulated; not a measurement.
{"formula": "CsTl3F6", "space_group": "P2_1/c", "property": "relaxed structure and formation energy", "method": {"name": "r²SCAN", "program": "our DFT code", "known_error": "On oxides and halides in our tests, it missed measured formation enthalpies by 0.07 eV per atom and volumes by 1% on average. Its competing phases and elements may have used any of our builds. Put on one zero, their energies agreed within 0.13 meV per atom in nine of ten, but about one magnetic run in fifty ended in another state."}, "notes": ["A learned potential took the relaxation's first steps, and DFT finished it. No distortion of lower symmetry was looked for, except any that an order of spins or orbitals brings, so the crystal may be unstable against one.", "The values with spin–orbit coupling rest on a further run, with no atom moved. All the others leave it out. In our tests on six compounds, our DFT code and VASP differed by 0.01 eV per atom on average in the coupling's effect on the formation energy.", "The hull is built from a list of measured and predicted phases of these elements, in the same method. Most of those were relaxed by a learned potential and then loosely by DFT, which in a few left the potential's cell as it was.", "Without spin–orbit coupling, which lowers free atoms of Tl, Pb, Bi and Po, the cohesive energy is too high.", "A label such as Tl1 counts that element's sites, in the structure's order.", "The formation energy is relative to bcc Cs, hcp Tl and F₂ molecules.", "The gap of a halide in r²SCAN is typically 25 to 35% too narrow, by our tests."], "structure": {"cell": {"a": 6.327, "b": 7.317, "c": 11.214, "beta": 123.7}, "sites": [["Cs", "2a", 0, 0, 0], ["Tl", "2d", 0.5, 0, 0.5], ["Tl", "4e", 0.2208, 0.0338, 0.7296], ["F", "4e", 0.182, 0.1386, 0.4902], ["F", "4e", 0.2284, 0.72, 0.8889], ["F", "4e", 0.4096, 0.112, 0.2969]], "relaxed_in": "r²SCAN", "before_relaxation": {"source": "a calculated one from the Alexandria database", "space_group": "P2_1/c", "cell": {"a": 6.504, "b": 7.312, "c": 11.524, "beta": 123.62}, "sites": [["Cs", "2a", 0, 0, 0], ["Tl", "2d", 0.5, 0, 0.5], ["Tl", "4e", 0.2196, 0.0329, 0.7264], ["F", "4e", 0.1826, 0.1425, 0.4843], ["F", "4e", 0.2407, 0.7298, 0.8943], ["F", "4e", 0.412, 0.1059, 0.2967]]}}, "values": {"formation_energy_eV_per_atom": -2.197, "energy_above_hull_meV_per_atom": 17, "cohesive_energy_eV_per_atom": 3.42, "band_gap_eV": 3.26, "gap_is_direct": false, "least_direct_gap_eV": 3.33, "density_g_per_cm3": 6.61, "volume_Å3_per_atom": 21.6, "magnetic_order": "none", "formation_energy_with_spin_orbit_eV_per_atom": -2.146, "band_gap_with_spin_orbit_eV": 3.23, "least_direct_gap_with_spin_orbit_eV": 3.3, "dimensions_of_bonding": 3, "is_polar": false, "nearest_neighbours_Å": {"Tl–F": 2.17, "Cs–F": 2.91}, "neighbours": {"Cs": "6 F (2 at 2.91, 2 at 2.98 and 2 at 3.14 Å)", "Tl1": "6 F (2 at 2.17, 2 at 2.18 and 2 at 2.20 Å) [TlF₆ octahedron, angles 84 to 96°]", "Tl2": "6 F at 2.67 to 2.89 Å", "F1": "3 Tl (1 at 2.20, 1 at 2.67 and 1 at 2.68 Å) and 1 Cs at 2.91 Å", "F2": "3 Tl (1 at 2.17, 1 at 2.74 and 1 at 2.89 Å) and 1 Cs at 3.14 Å", "F3": "3 Tl (1 at 2.18, 1 at 2.73 and 1 at 2.78 Å) and 1 Cs at 2.98 Å"}, "shortest_distances_of_other_pairs_Å": {"Tl–Tl": 3.8, "Cs–Tl": 3.99}, "lowest_mixture_of_other_formulas": [{"formula": "CsTlF3", "space_group": "R-3", "share_of_atoms": 0.5, "formation_energy_eV_per_atom": -2.446, "structure_is_from": "OQMD"}, {"formula": "Tl3F5", "space_group": "Pnma", "share_of_atoms": 0.4, "formation_energy_eV_per_atom": -2.007, "structure_is_from": "Alexandria"}, {"formula": "TlF", "space_group": "Pbcm", "share_of_atoms": 0.1, "formation_energy_eV_per_atom": -1.882, "structure_is_from": "the Materials Project"}], "energy_above_that_mixture_meV_per_atom": 17}, "notes_on_the_results": {"notes": ["Through its 6 F, Tl1 shares edges with 4 Tl, and corners with 4 Tl (Tl–F–Tl 117 to 133°). Through its 6 F, Tl2 shares edges with 3 Tl, and corners with 6 Tl (Tl–F–Tl 116 to 133°). That count leaves out Cs.", "Learned potentials relaxed some other structures of this formula and put them higher, and DFT didn't calculate them. The nearest is in space group Fm-3m, and is estimated to lie about 130 meV per atom higher.", "The relaxed crystal is itself among the listed phases, one from Alexandria.", "No moments survive from a start with parallel spins.", "The band gap is indirect, from Γ to the zone-boundary point k = (0.5, 0.5, −0.5). The least direct gap lies at Γ. Here k is in the reciprocal axes of the conventional cell."]}, "run_times": {"relaxation_and_ground_state": ["The learned potential PET-MAD, first guess at the structure, which DFT may not use (20 atoms): 19 s on 4 vCPUs (Intel Xeon).", "Our DFT code, r²SCAN single point, 2 runs (20 atoms): 12 s (16 k-points) and 14 s (24 k-points, spin-polarised) on 4 vCPUs (Intel Xeon).", "Our DFT code, r²SCAN single point (20 atoms, 96 k-points): 9 s on 16 vCPUs (Intel Xeon).", "Our DFT code, r²SCAN relaxation (20 atoms, 24 k-points, 7 steps): 16 s on 16 vCPUs (Intel Xeon).", "Our DFT code, r²SCAN single point with band energies, 2 runs (20 atoms, 24 k-points): 6 s (bands at 20 k-points) and 21 s (bands at 73 k-points) on 16 vCPUs (Intel Xeon).", "Our DFT code, r²SCAN+SOC single point with band energies (20 atoms, 16 k-points, bands at 13 k-points): 14 s on 16 vCPUs (Intel Xeon).", "Together these used 21 vCPU-minutes."]}}